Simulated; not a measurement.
{"material": "amorphous SiO₂/largely crystalline HfO₂ with an oxide layer of 75% Ce and 25% Tc", "family": "dipole layers between amorphous silica and largely crystalline hafnia", "design": {"dopant": "Ce", "codopant": "Tc", "share": 25}, "added_cations_1e14_per_cm2": {"Ce": 5.44, "Tc": 1.81}, "method": "Learned potentials made this structure. NEP89 quenched the two films, and PET-MAD relaxed them, and then, with every mass set to 25 u, melted the middle of the stack at 5000 K, held it at 3200 K for 4.5 ps, cooled it to 1400 K in 9 ps and then to 100 K, and relaxed it. r²SCAN at 500 eV (PAW, Γ point, dipole correction) then relaxed it for up to 12 steps, towards 0.12 eV/Å. Atoms tagged 0 stayed where the potentials put them, and those tagged 2 moved as one body. The undoped stacks' and crystalline oxides' values were calculated beforehand in the DFT code, with the same PAW files. A threshold shift is the vacuum step of a blank, which is the same stack with a layer of HfO₂, less this stack's. In trials with Tc alone, no chain of bonds joined the silica to the hafnia in 8 of 11 cells. The shift of such a cell is that of two separate faces with the oxide between them, and not of a bonded gate stack.", "check_against_measurements": "This method missed its check: for six elements, differences between mean shifts were 0.32 V off, where 0.25 was allowed and predicting no change gives 0.44. That supports a large change's direction, and not its size. The other quantities are unchecked. No measured shift was compared for Ce. No measured shift was compared for Tc.", "limits": "There is no silicon channel, gate metal or fixed charge, and the layer was put at the interface by hand. The potentials have no explicit long-range electrostatics. PET-MAD's energies favour large dipoles more than r²SCAN's do, so it probably exaggerates differences between layers. The slab's free faces can set its gap. The melt's height is fixed by an assumed volume for each oxide, which the added thickness mostly repeats.", "note": "This is one small glass. Its step scatters from glass to glass by 0.6 to 1.2 V, depending on the layer, so only the mean of many is a prediction. A state's shares are as the DFT code divides it among the atoms, and another division would give other shares.", "zero_of_the_shifts": "The blank only adds HfO₂ to HfO₂, which should shift nothing, yet its vacuum step lies 0.26 ± 0.05 V from that of the stack with no layer, for an unknown cause. So the zero of these shifts is unsure by about that much, and those from the blank were mostly more negative than the measured ones.", "threshold_shift_of_all_cells_V": {"mean": -0.52, "standard_error": 0.061, "cells": 114, "mean_from_the_stack_with_no_layer": -0.253}, "r2SCAN": {"vacuum_step_hafnia_less_silica_eV": -0.893, "slab_gap_eV": 0.656, "highest_filled_state_shares": {"O": 0.93, "Si": 0.0, "Hf": 0.03, "Ce": 0.04, "Tc": 0.0}, "lowest_empty_state_shares": {"O": 0.44, "Si": 0.01, "Hf": 0.01, "Ce": 0.09, "Tc": 0.46}, "threshold_shift_V": -0.936, "largest_force_left_eV_per_angstrom": 0.108, "dopants": {"Ce": {"effective_coordination_number": 5.24, "oxygen_bond_angstrom": 2.24, "share_of_its_oxygens_on_Si": 0.29, "share_of_its_oxygens_on_Hf": 0.68}, "Tc": {"effective_coordination_number": 4.51, "oxygen_bond_angstrom": 1.778, "share_of_its_oxygens_on_Si": 0.4, "share_of_its_oxygens_on_Hf": 0.3}}, "Si_O_Si_bridges": 40, "oxygens_on_one_Si": 16, "O_O_bonds": 0}, "structure_from_the_learned_potentials": {"cell_angstrom": [10.5, 10.5, 30.0], "elements": "O O Si O O Si O O O O Si Si O Si O O Si Si Si O Si O O O Si Si O O O O Si Si O O O O Si O O O O O Si O Si Si O Si O O O O Si O O O O O O O O Si O Si Si Si O O Si O O O O O Hf O O O O O O Hf Hf Hf Hf O Hf Hf O O O O O O O Hf O Hf O O O O O O Hf O Hf Hf O O Hf O Hf O O O O O Hf Hf Hf O O Hf O O O Hf O O O Hf Hf O O Hf O O O O Hf Hf O O O Ce O Ce O O O O Tc Ce Tc O O Ce O Ce O O O O O O O Ce O O O", "tags": "100111001101111001110010100101000110100000010100001100010110011111110101211221212111122111112222212112211222112221221111111122221112212212112222111111111111111111111111111", "positions_angstrom": [[0.602, 4.324, 14.707], [4.109, 6.675, 7.34], [1.584, 4.051, 7.863], [10.308, 1.056, 10.805], [9.028, 0.14, 13.151], [1.179, 5.376, 10.518], [2.352, 7.379, 5.586], [8.678, 5.124, 7.48], [6.263, 1.499, 11.631], [8.765, 3.413, 9.594], [1.629, 8.667, 6.307], [8.691, 9.882, 14.552], [2.419, 5.805, 11.533], [1.48, 8.0, 9.43], [9.036, 6.588, 13.426], [1.655, 8.47, 7.933], [7.398, 9.168, 8.396], [3.566, 6.983, 11.224], [1.125, 0.166, 10.684], [10.359, 4.82, 11.271], [3.836, 0.393, 6.165], [2.869, 3.189, 7.395], [9.952, 0.931, 19.106], [0.127, 3.354, 7.699], [4.198, 0.195, 15.071], [7.943, 5.652, 6.116], [7.91, 9.407, 5.296], [8.059, 5.072, 15.323], [6.96, 10.434, 7.476], [3.012, 7.675, 9.868], [5.672, 6.67, 7.76], [6.789, 10.482, 5.855], [5.194, 10.15, 5.615], [4.427, 2.138, 9.796], [3.579, 8.199, 12.297], [5.534, 3.272, 6.521], [4.914, 5.861, 15.213], [0.074, 8.82, 5.819], [6.182, 8.06, 8.455], [6.534, 6.389, 6.428], [7.602, 4.289, 5.244], [2.514, 9.981, 5.913], [3.943, 3.288, 6.165], [4.159, 10.222, 10.606], [9.007, 8.393, 6.022], [3.526, 9.83, 12.099], [3.984, 0.674, 7.77], [2.973, 6.073, 6.334], [8.116, 2.613, 7.146], [3.692, 1.853, 5.411], [8.644, 3.163, 12.223], [1.763, 4.294, 9.468], [9.042, 3.619, 7.994], [3.614, 4.779, 5.511], [7.008, 1.477, 5.211], [5.084, 6.449, 11.012], [8.846, 6.849, 5.469], [0.64, 6.649, 9.671], [7.698, 5.438, 10.832], [8.65, 8.45, 7.62], [5.913, 5.393, 8.728], [3.684, 0.779, 9.382], [0.719, 9.155, 10.239], [8.842, 4.254, 11.032], [5.041, 2.508, 11.254], [6.107, 5.341, 10.377], [9.826, 9.26, 15.502], [5.676, 3.956, 11.008], [7.038, 2.917, 5.98], [7.779, 9.762, 9.835], [1.665, 5.462, 7.085], [5.654, 4.984, 16.393], [0.464, 6.071, 24.783], [4.162, 7.073, 15.9], [7.611, 5.336, 17.485], [8.104, 7.812, 22.774], [5.383, 0.816, 22.969], [6.278, 4.277, 18.782], [8.148, 2.56, 24.729], [4.123, 2.248, 21.016], [0.458, 2.571, 24.788], [5.409, 0.811, 20.188], [2.837, 8.048, 17.002], [0.839, 0.922, 17.791], [2.42, 4.309, 20.595], [0.456, 9.573, 24.789], [6.856, 4.311, 24.356], [5.138, 5.949, 19.413], [3.311, 9.72, 15.964], [3.928, 1.782, 15.371], [5.763, 10.448, 15.643], [2.858, 4.016, 16.391], [8.104, 4.309, 22.771], [8.148, 9.557, 24.735], [5.383, 4.316, 22.966], [1.606, 7.822, 24.36], [0.133, 0.819, 22.972], [10.375, 5.893, 19.428], [2.854, 7.828, 22.773], [5.386, 1.04, 18.154], [8.736, 4.554, 19.043], [8.104, 0.808, 22.776], [5.383, 7.82, 22.968], [1.449, 2.665, 21.055], [0.929, 4.49, 16.756], [0.131, 7.821, 22.973], [4.268, 2.567, 23.255], [6.854, 7.812, 24.359], [4.086, 9.927, 20.977], [4.204, 10.391, 13.468], [1.604, 0.821, 24.363], [8.153, 6.056, 24.729], [9.519, 2.566, 23.258], [3.935, 7.571, 18.722], [5.707, 2.565, 24.783], [2.899, 9.573, 24.734], [9.201, 2.685, 21.209], [9.276, 9.522, 21.202], [7.676, 4.097, 20.655], [2.341, 0.971, 20.756], [10.293, 7.919, 17.012], [1.134, 4.374, 18.819], [9.864, 5.731, 17.26], [8.608, 0.84, 20.581], [2.855, 4.319, 22.77], [2.904, 6.071, 24.724], [2.902, 2.574, 24.732], [9.521, 6.065, 23.257], [1.31, 5.948, 20.903], [1.434, 9.698, 20.579], [6.906, 2.16, 20.428], [9.517, 9.568, 23.261], [6.853, 0.811, 24.36], [1.112, 9.485, 17.387], [5.711, 6.065, 24.78], [4.271, 6.068, 23.252], [3.925, 6.041, 21.085], [0.133, 4.316, 22.972], [0.268, 2.52, 16.616], [9.292, 7.679, 18.891], [1.609, 4.319, 24.358], [4.267, 9.569, 23.259], [5.706, 9.564, 24.787], [2.854, 0.825, 22.777], [2.069, 0.821, 9.524], [2.765, 3.323, 14.022], [6.74, 6.842, 18.431], [2.45, 7.92, 20.469], [7.634, 8.658, 14.265], [6.568, 5.885, 20.865], [1.276, 7.3, 18.654], [2.016, 10.436, 12.035], [6.869, 0.828, 16.795], [9.772, 2.7, 14.318], [7.882, 6.759, 14.613], [6.935, 10.023, 20.286], [8.248, 7.308, 16.288], [7.868, 7.878, 20.46], [3.766, 4.416, 19.03], [8.237, 0.863, 11.232], [6.138, 6.489, 14.215], [3.861, 2.586, 12.36], [4.094, 4.968, 14.158], [6.981, 2.563, 16.76], [0.976, 1.989, 13.706], [8.181, 0.775, 15.354], [2.512, 1.351, 18.73], [4.522, 3.159, 17.444], [9.18, 6.059, 21.109], [1.371, 6.95, 16.17], [7.794, 10.366, 17.802]]}, "structure_after_r2SCAN": {"cell_angstrom": [10.5, 10.5, 30.0], "elements": "O O Si O O Si O O O O Si Si O Si O O Si Si Si O Si O O O Si Si O O O O Si Si O O O O Si O O O O O Si O Si Si O Si O O O O Si O O O O O O O O Si O Si Si Si O O Si O O O O O Hf O O O O O O Hf Hf Hf Hf O Hf Hf O O O O O O O Hf O Hf O O O O O O Hf O Hf Hf O O Hf O Hf O O O O O Hf Hf Hf O O Hf O O O Hf O O O Hf Hf O O Hf O O O O Hf Hf O O O Ce O Ce O O O O Tc Ce Tc O O Ce O Ce O O O O O O O Ce O O O", "tags": "100111001101111001110010100101000110100000010100001100010110011111110101211221212111122111112222212112211222112221221111111122221112212212112222111111111111111111111111111", "positions_angstrom": [[0.387, 4.656, 14.326], [4.109, 6.675, 7.34], [1.584, 4.051, 7.863], [10.261, 1.122, 10.72], [9.02, 0.678, 13.106], [1.113, 5.421, 10.472], [2.352, 7.379, 5.586], [8.678, 5.124, 7.48], [6.196, 1.502, 11.602], [8.703, 3.45, 9.58], [1.629, 8.667, 6.307], [8.418, 10.358, 14.369], [2.312, 5.835, 11.538], [1.42, 8.031, 9.423], [8.744, 7.081, 13.01], [1.655, 8.47, 7.933], [7.398, 9.168, 8.396], [3.495, 6.999, 11.258], [1.072, 0.213, 10.619], [10.294, 4.863, 11.223], [3.836, 0.393, 6.165], [2.869, 3.189, 7.395], [9.691, 1.412, 18.77], [0.127, 3.354, 7.699], [3.984, 0.522, 14.856], [7.943, 5.652, 6.116], [7.91, 9.407, 5.296], [7.781, 5.573, 14.92], [6.96, 10.434, 7.476], [2.93, 7.689, 9.907], [5.672, 6.67, 7.76], [6.789, 10.482, 5.855], [5.194, 10.15, 5.615], [4.412, 2.175, 9.748], [3.543, 8.253, 12.293], [5.534, 3.272, 6.521], [4.646, 6.335, 14.816], [0.074, 8.82, 5.819], [6.182, 8.06, 8.455], [6.534, 6.389, 6.428], [7.602, 4.289, 5.244], [2.514, 9.981, 5.913], [3.943, 3.288, 6.165], [4.106, 10.237, 10.536], [9.007, 8.393, 6.022], [3.47, 9.875, 12.021], [3.984, 0.674, 7.77], [2.973, 6.073, 6.334], [8.116, 2.613, 7.146], [3.692, 1.853, 5.411], [8.475, 3.319, 12.14], [1.742, 4.326, 9.467], [9.042, 3.619, 7.994], [3.614, 4.779, 5.511], [7.008, 1.477, 5.211], [4.989, 6.426, 10.995], [8.846, 6.849, 5.469], [0.564, 6.683, 9.629], [7.663, 5.584, 10.767], [8.65, 8.45, 7.62], [5.913, 5.393, 8.728], [3.647, 0.82, 9.35], [0.643, 9.206, 10.184], [8.76, 4.382, 10.961], [5.026, 2.56, 11.2], [6.072, 5.387, 10.358], [9.5, 9.847, 15.427], [5.783, 3.951, 10.953], [7.038, 2.917, 5.98], [7.778, 9.769, 9.833], [1.665, 5.462, 7.085], [5.399, 5.441, 15.966], [0.03, 6.57, 24.382], [3.822, 7.48, 15.536], [7.247, 5.862, 17.104], [7.671, 8.311, 22.374], [4.95, 1.316, 22.569], [5.861, 4.774, 18.367], [7.715, 3.059, 24.328], [3.67, 2.787, 20.614], [0.025, 3.07, 24.388], [4.989, 1.282, 19.962], [2.491, 8.43, 16.659], [0.529, 1.301, 17.417], [2.04, 4.771, 20.217], [0.023, 10.072, 24.389], [6.423, 4.81, 23.955], [4.742, 6.459, 19.042], [2.944, 10.145, 15.676], [3.852, 2.125, 15.126], [5.443, 10.598, 15.636], [2.6, 4.434, 16.0], [7.671, 4.808, 22.37], [7.715, 10.056, 24.334], [4.95, 4.816, 22.565], [1.173, 8.321, 23.96], [-0.3, 1.318, 22.572], [9.985, 6.269, 19.064], [2.42, 8.327, 22.373], [5.049, 1.459, 17.891], [8.304, 5.026, 18.665], [7.67, 1.307, 22.376], [4.95, 8.319, 22.567], [1.003, 3.171, 20.659], [0.653, 5.026, 16.331], [-0.302, 8.32, 22.573], [3.835, 3.066, 22.854], [6.421, 8.311, 23.958], [3.648, 10.4, 20.629], [4.171, 10.566, 13.313], [1.171, 1.32, 23.963], [7.72, 6.555, 24.328], [9.086, 3.065, 22.857], [3.561, 8.061, 18.365], [5.274, 3.064, 24.382], [2.466, 10.072, 24.333], [8.776, 3.173, 20.792], [8.859, 10.025, 20.783], [7.259, 4.58, 20.295], [1.875, 1.475, 20.377], [9.961, 8.297, 16.732], [0.785, 4.82, 18.391], [9.48, 6.117, 16.86], [8.209, 1.33, 20.155], [2.421, 4.818, 22.369], [2.471, 6.571, 24.324], [2.468, 3.074, 24.331], [9.088, 6.564, 22.856], [0.893, 6.371, 20.536], [1.017, 10.187, 20.181], [6.474, 2.663, 20.048], [9.084, 10.067, 22.86], [6.42, 1.311, 23.96], [0.85, 9.83, 17.097], [5.277, 6.564, 24.379], [3.838, 6.567, 22.851], [3.513, 6.532, 20.688], [-0.3, 4.815, 22.571], [0.011, 2.902, 16.229], [8.942, 8.079, 18.51], [1.176, 4.818, 23.958], [3.834, 10.068, 22.858], [5.273, 10.064, 24.386], [2.421, 1.325, 22.376], [2.033, 0.882, 9.483], [2.612, 3.712, 13.703], [6.358, 7.339, 18.048], [2.009, 8.394, 20.107], [7.459, 9.163, 13.861], [6.161, 6.383, 20.483], [0.902, 7.66, 18.28], [1.951, 10.455, 11.97], [6.466, 1.237, 16.596], [9.706, 2.882, 14.042], [7.614, 7.222, 14.224], [6.5, 10.496, 19.96], [7.941, 7.791, 15.913], [7.482, 8.352, 20.092], [3.369, 4.953, 18.615], [8.165, 1.017, 11.045], [5.856, 7.048, 13.86], [3.834, 2.749, 12.252], [3.899, 5.438, 13.723], [6.604, 2.955, 16.506], [1.028, 2.296, 13.434], [7.707, 1.157, 15.14], [2.173, 1.811, 18.352], [4.202, 3.647, 17.157], [8.765, 6.519, 20.72], [1.032, 7.242, 15.84], [7.484, 10.956, 17.69]]}, "run_times": ["melt and quench of 2 cells with the learned potential PET-MAD, 64 runs (171 atoms): 2,659 to 7,281 s each on 4 vCPUs (AMD EPYC, Intel Xeon).", "r²SCAN relaxation, 127 runs (171 atoms): 703 to 15,956 s each on 16 vCPUs (AMD EPYC, Intel Xeon).", "HSE06 single point, 4 runs (171 atoms): 905 to 3,491 s each on 16 vCPUs (AMD EPYC, Intel Xeon).", "r²SCAN relaxation, with no result as it passed its time limit: 21,604 s on 16 vCPUs (AMD EPYC)."]}